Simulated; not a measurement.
{"formula": "Co5Zn2AlB2", "space_group": "P4/mbm", "property": "relaxed structure and formation energy", "method": {"name": "r²SCAN", "program": "dft", "known_error": "On alloys and other crystals with few anions or none in our tests, it missed measured formation enthalpies by 0.05 eV per atom and volumes by 1.5% on average. Its competing phases and elements may have used any of our builds. Put on one zero, their energies agreed within 0.13 meV per atom in nine of ten, but about one magnetic run in fifty ended in another state."}, "notes": ["A learned potential took the relaxation's first steps, and DFT finished it. No distortion of lower symmetry was looked for, except any that an order of spins or orbitals brings, so the crystal may be unstable against one.", "The hull is built from a list of measured and predicted phases of these elements, in the same method. Most of those were relaxed by a learned potential and then loosely by DFT, which in a few left the potential's cell as it was.", "In our tests the cohesive energies of 22 transition metals missed by 0.4 eV per atom on average, and a compound carries its elements' errors in proportion.", "The states at the Fermi level are averaged over about 0.1 eV.", "A label such as Co1 counts that element's sites, in the structure's order.", "Our list of phases has no other structure of this formula, so none was compared.", "r²SCAN puts the magnetic metals Cr, Fe and Co too low in energy beside many of their compounds, so one that has been made can seem unstable, most of all where that element is among its competing phases. In our tests, the formation energies of CoSb, Co₂P, Zr₂Co, HfCo₂, FeGe, FeSi and Cr₃Si lay about 0.1 to 0.2 eV per atom above measured ones, but those of Pt's alloys with Cr or Fe (CrPt₃, FePt, FePt₃ and Fe₃Pt) lay about as far below."], "values": {"formation_energy_eV_per_atom": -0.142, "energy_above_hull_meV_per_atom": 104, "cohesive_energy_eV_per_atom": 4.4, "band_gap_eV": 0.0, "states_at_fermi_level_per_eV_per_atom": 0.38, "unenhanced_sommerfeld_coefficient_mJ_per_K2_per_mol_of_atoms": 0.91, "density_g_per_cm3": 7.81, "volume_Å3_per_atom": 10.07, "magnetic_order": "none", "dimensions_of_bonding": 3, "is_polar": false, "nearest_neighbours_Å": {"Co–B": 1.97, "Co–Al": 2.4, "Zn–B": 2.42}, "neighbours": {"Co1": "4 B at 2.03 Å, 6 Co (4 at 2.50 and 2 at 2.70 Å) and 4 Zn at 2.56 Å", "Co2": "2 B at 1.97 Å (86° apart), 2 Al at 2.40 Å, 6 Co at 2.50 to 2.80 Å and 4 Zn (2 at 2.60 and 2 at 2.68 Å)", "Zn": "3 B (1 at 2.42 and 2 at 2.65 Å), 10 Co (2 at 2.56, 4 at 2.60 and 4 at 2.68 Å) and 2 Zn at 2.70 Å", "Al": "8 Co at 2.40 Å and 2 Al at 2.70 Å", "B": "6 Co (4 at 1.97 and 2 at 2.03 Å) and 3 Zn (1 at 2.42 and 2 at 2.65 Å)"}, "shortest_distances_of_other_pairs_Å": {"Zn–Al": 3.18}, "lowest_mixture_of_other_formulas": [{"formula": "CoB", "space_group": "Pnma", "share_of_atoms": 0.4, "formation_energy_eV_per_atom": -0.287, "structure_is_from": "the Materials Project"}, {"formula": "Co2Zn3", "space_group": "P4_132", "share_of_atoms": 0.333, "formation_energy_eV_per_atom": -0.069, "structure_is_from": "our own calculations"}, {"formula": "CoAl", "space_group": "Pm-3m", "share_of_atoms": 0.2, "formation_energy_eV_per_atom": -0.537, "structure_is_from": "the Materials Project"}, {"formula": "Co", "share_of_atoms": 0.067}], "energy_above_that_mixture_meV_per_atom": 104}, "structure": {"cell": {"a": 8.643, "c": 2.697}, "sites": [["Co", "2c", 0, 0.5, 0.5], ["Co", "8j", 0.0688, 0.2189, 0.5], ["Zn", "4g", 0.1778, 0.6778, 0], ["Al", "2a", 0, 0, 0], ["B", "4g", 0.376, 0.876, 0]], "relaxed_in": "r²SCAN", "before_relaxation": {"source": "a calculated one from the Alexandria database", "space_group": "P4/mbm", "cell": {"a": 8.745, "c": 2.72}, "sites": [["Co", "2c", 0, 0.5, 0.5], ["Co", "8j", 0.0672, 0.2196, 0.5], ["Zn", "4g", 0.1784, 0.6784, 0], ["Al", "2a", 0, 0, 0], ["B", "4g", 0.3756, 0.8756, 0]]}}, "notes_on_the_results": {"notes": ["The formation energy is relative to ferromagnetic fcc Co (lower in r²SCAN than its usual form), hcp Zn, fcc Al and α-rhombohedral B.", "No lower state came from starting with parallel or opposed spins. The first, coarse run had moments, which died in the relaxation."]}, "run_times": {"relaxation_and_ground_state": ["The learned potential PET-OMat, first guess at the structure, which DFT may not use (20 atoms): 10 s on 4 vCPUs (AMD EPYC).", "r²SCAN single point, 2 runs (20 atoms): 29 s (256 k-points, light settings) and 36 s (40 k-points, spin-polarised) on 4 vCPUs (Intel Xeon).", "r²SCAN single point, 15 runs: from 13 s (20 atoms, 256 k-points, spin-polarised, light settings) to 1.8 min (40 atoms, 128 k-points, spin-polarised, light settings) on 16 vCPUs, summing to 8.2 min.", "r²SCAN relaxation, 2 runs (20 atoms, 180 k-points, spin-polarised, 7 steps): 35 to 36 s each on 16 vCPUs (Intel Xeon).", "r²SCAN single point with band energies (20 atoms, 256 k-points, bands at 122 k-points): 20 s on 16 vCPUs (Intel Xeon).", "Together these used 2.7 vCPU-hours."]}}